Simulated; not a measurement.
{"formula": "Ba2Cd(BO3)2", "space_group": "C2/m", "property": "surface energy and band edges", "of": {"face": "(2 0 -1)", "termination": "O, with B at 1.15 Å beneath it as cut"}, "method": {"name": "r²SCAN on a slab, with HSE06 for the band edges that are marked so", "program": "dft", "known_error": "In our tests on ten faces, ionisation energies were on average 0.4 eV off in HSE06 and 0.8 in r²SCAN, and up to 1.1 and 1.7 too low (MgO), and seven faces' affinities 0.3 and 0.4 eV off on average, and up to 0.9 and 1.2; the surface energy is untested."}, "notes": ["The band edges are the crystal's own, and leave out the face's states in the gap.", "The cut isn't flat, but goes round some atoms.", "The cut breaks 24.8 Ba–O (2.81 to 2.83 Å) and 6.2 Cd–O (2.40 Å) bonds per nm², for the two new faces together.", "The slab is bare and stoichiometric. A learned potential (PET-OMat) chose its cut and starting positions, from which r²SCAN relaxed it, with its middle held. A reconstruction may have been missed.", "The remaining notes are on the crystal's structure and ground state.", "The gap in r²SCAN is typically 20 to 30% too narrow, by our tests."], "structure": {"cell": {"a": 9.696, "b": 5.375, "c": 6.561, "beta": 118.63}, "sites": [["Ba", "4i", 0.2106, 0, 0.687], ["Cd", "2a", 0, 0, 0], ["B", "4i", 0.4396, 0, 0.241], ["O", "4i", 0.2816, 0, 0.1732], ["O", "8j", 0.0213, 0.278, 0.2741]], "relaxed_in": "r²SCAN", "starting_structure": "a calculated one from the Materials Project", "slab": {"atoms": 55, "thickness_A": 23.2, "surface_cell": {"a": 5.38, "b": 6.58, "gamma": 65.9}}}, "values": {"surface_energy_J_per_m2": 0.9, "ionisation_energy_eV": 6.23, "electron_affinity_eV": 2.27, "ionisation_energy_hse06_eV": 7.01, "electron_affinity_hse06_eV": 1.97, "gap_at_face_eV": 2.61, "filled_surface_states_above_valence_top_eV": 0.9, "empty_surface_states_below_conduction_bottom_eV": 0.45, "tensile_surface_stress_averaged_over_directions_N_per_m": -0.7, "outer_atoms_move_out_from_slab_middle_A": {"O": -0.65}}, "ground_state": {"method": "r²SCAN", "program": "dft", "energy_above_hull_meV_per_atom": 0, "magnetic_order": "none"}, "notes_on_the_results": {"notes": ["Another cut of this face gives 0.82 J/m²."]}, "run_times": {"this_property": ["The learned potential PET-OMat, first guess at the structure, which DFT may not use (11 atoms): 9 s on 4 vCPUs (AMD EPYC).", "The learned potential PET-OMat, screening and relaxations of candidate slabs, 3 runs (at most 128 atoms): from 1.9 min (1 face) to 5.3 min (12 faces) on 16 vCPUs, summing to 10 min.", "r²SCAN relaxation in a fixed cell, 8 runs (cell with vacuum): from 7 s (22 atoms, 9 k-points, 6 steps) to 29 s (66 atoms, 6 k-points, 6 steps) on 16 vCPUs (AMD EPYC), summing to 2.5 min.", "r²SCAN single point, 8 runs: from 11 s (11 atoms, 80 k-points) to 29 s (33 atoms, 16 k-points, cell with vacuum) on 4 vCPUs (AMD EPYC), summing to 2.2 min.", "r²SCAN single point, 7 runs (cell with vacuum): from 12 s (33 atoms, 16 k-points) to 28 s (66 atoms, 8 k-points) on 16 vCPUs, summing to 2.1 min.", "r²SCAN single point with band energies, 4 runs (cell with vacuum): from 23 s (33 atoms, 16 k-points, bands at 24 k-points) to 58 s (66 atoms, 8 k-points, bands at 22 k-points) on 16 vCPUs, summing to 3.0 min.", "r²SCAN single point with band energies, 2 runs (11 atoms, bands at 1 k-point): 7 s (36 k-points) and 7 s (48 k-points) on 4 vCPUs (AMD EPYC).", "HSE06 single point, 5 runs: from 7 s (11 atoms, 36 k-points) to 71 s (44 atoms, 6 k-points, cell with vacuum) on 16 vCPUs (AMD EPYC), summing to 3.0 min.", "Together these used 5.7 vCPU-hours.", "These runs were for 4 cuts of its faces together."]}}